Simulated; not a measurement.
{"molecule": "Ir(hfac)(C2H4)2", "what": "The cross section and rate for the ionisation of bis(ethylene)(hexafluoroacetylacetonato)iridium by electrons, with its polarisability, in the gas", "formula": "C9H9F6IrO2", "ligands": {"hfac": "hexafluoroacetylacetonato", "C2H4": "ethylene"}, "about": "Each species is calculated as one molecule in vacuum, in its lowest form found. Molecules are chosen to fill series, and some have never been made.", "series": ["The ions of Ir(C2H4)2X, in the gas", "The ions of Ir(hfac)(C2H4)ₙ, in the gas"], "method": {"structure": "The lowest form found of the neutral, a singlet, from starts that the learned potential OrbMol-v2 proposed. It was relaxed in ωB97X-D3(BJ), in PySCF.", "cross_section": "The binary-encounter-Bethe (BEB) model of Kim and Rudd (Phys. Rev. A 50, 3954), a formula with no fitted constant, on the binding and kinetic energies of Hartree–Fock orbitals from PySCF 2.15.1. Those are in def2-TZVP. The level with the largest share (97%) of the orbital that ωB97X-D3(BJ)'s ion lacks is moved to ωB97M-V's vertical ionisation energy, as is any that lies above that, and the others keep Hartree–Fock's energies, which are often too deep. The rates depend strongly on those levels, so they're rougher than the peak. It's the total over all the ions that a collision gives, but leaves out excitation followed by autoionisation. Orbitals of like energies are listed together. Atoms beyond Ne have that basis uncontracted, and SBKJC core potentials, after Huo and Kim (Chem. Phys. Lett. 319, 576). Ionisation from those cores is left out.", "on_G₀W₀'s_levels": "The same sum, on ωB97X-D3(BJ)'s orbitals in that basis, with their binding energies from PySCF's G₀W₀ (density-fitted, by analytic continuation), and with no level moved. Each estimates a band of the photoelectron spectrum, without spin–orbit coupling, though beyond about 20 eV a real band often breaks up into satellites. Levels that DFT puts deeper than 40 eV only keep DFT's energies, and are marked so. A level's make-up is Löwdin's, in the free atoms' orbitals.", "dipole_and_polarisability": "ωB97M-V without its VV10 term, in PySCF, with all electrons in x2c-TZVPPall and diffuse functions. The polarisability is the electronic part alone, from the dipole in small static fields."}, "checks_against_measurements": ["On 1 measured peak cross section of a transition metal's compound, BEB on Hartree–Fock's levels is off by 0.30 Å² (2.0%), but that is too few to judge. BEB on G₀W₀'s levels is off by 9.7%.", "The rates, and the cross sections away from the peak, aren't checked.", "On 23 measured first photoelectron bands of transition metals' compounds (mostly closed shells), G₀W₀ is off by a mean of 0.25 eV (2.6%) and at most 0.7 eV, which passes the limit of 5% that was set beforehand. Their deeper levels aren't checked.", "On 16 measured polarisabilities (of hydrides, halides, three metallocenes and OsO4), ωB97M-V is off by a mean of 0.31 Å³ (3.6%), which passes the limit of 6% that was set beforehand, as do its trends. It had no case like this one, so this counts as unchecked."], "vertical_ionisation_energy_eV": {"ωB97M-V": 7.87, "PBE0-D3(BJ)": 7.83, "r²SCAN-D4": 7.79, "B2GP-PLYP-D3(BJ)": 8.12}, "Hartree–Fock_orbitals_[binding_eV,kinetic_eV,electrons]": [[9.6, 56.7, 2, "moved to the ionisation energy"], [9.9, 47.6, 2], [10.4, 51.0, 2], [10.7, 60.5, 2], [11.0, 40.9, 2], [11.3, 39.3, 2], [12.3, 32.7, 2], [13.6, 31.2, 2], [13.8, 62.8, 2], [14.4, 27.5, 2], [14.8, 59.0, 2], [16.1, 53.7, 2], [16.2, 34.5, 2], [16.5, 38.6, 2], [16.7, 33.0, 2], [16.9, 51.0, 4], [17.5, 65.8, 2], [18.2, 41.4, 2], [18.2, 92.1, 4], [18.6, 89.5, 6], [18.7, 80.2, 2], [18.8, 60.8, 2], [19.5, 75.2, 2], [19.8, 83.3, 6], [20.3, 66.7, 2], [21.4, 57.8, 2], [21.6, 66.3, 2], [21.9, 34.7, 2], [22.3, 32.9, 2], [22.9, 74.8, 8], [24.0, 60.5, 2], [25.1, 68.5, 2], [27.3, 68.9, 2], [28.4, 38.9, 4], [28.5, 63.7, 2], [30.4, 49.6, 2], [39.2, 71.1, 4], [45.0, 105.1, 8], [47.6, 91.1, 4], [66.2, 59.9, 6], [113.6, 45.6, 2], [307.2, 435.9, 14], [313.8, 436.5, 4], [560.8, 794.4, 4], [717.2, 1013.4, 12]], "BEB_cross_section_Å²": {"8 eV": 0.0199, "10 eV": 0.346, "12 eV": 1.25, "15 eV": 3.36, "20 eV": 7.88, "30 eV": 17.1, "50 eV": 26.5, "70 eV": 29.8, "100 eV": 30.6, "200 eV": 26.3, "500 eV": 16.5, "1000 eV": 10.3}, "its_peak": {"eV": 94, "Å²": 30.6}, "BEB_rate_coefficient_for_Maxwellian_electrons_m³_per_s": {"kT = 2 eV": {"value": 7e-16, "with_the_methods'_highest_and_lowest_ionisation_energies": [6.5e-16, 7.2e-16]}, "kT = 3 eV": {"value": 5e-15, "with_the_methods'_highest_and_lowest_ionisation_energies": [4.8e-15, 5.1e-15]}, "kT = 5 eV": {"value": 3.1e-14, "with_the_methods'_highest_and_lowest_ionisation_energies": [3.1e-14, 3.2e-14]}, "kT = 10 eV": {"value": 1.7e-13, "with_the_methods'_highest_and_lowest_ionisation_energies": [1.7e-13, 1.7e-13]}}, "on_G₀W₀'s_levels": {"G₀W₀_levels_[binding_eV,kinetic_eV,electrons,make-up]": [[7.9, 55.7, 2, "81% Ir 5d"], [8.6, 60.2, 2, "82% Ir 5d"], [9.2, 49.5, 2, "39% C 2p, 38% Ir 5d"], [9.3, 50.5, 2, "67% Ir 5d, 24% C 2p"], [10.2, 44.3, 2, "47% C 2p, 29% Ir 5d"], [10.6, 48.4, 2, "62% C 2p, 24% O 2p"], [11.4, 36.6, 2, "76% C 2p"], [12.1, 58.6, 2, "42% C 2p, 28% O 2p"], [12.6, 32.1, 2, "50% C 2p, 43% H 1s"], [12.7, 60.0, 2, "46% O 2p, 24% C 2p"], [13.4, 27.9, 2, "52% C 2p, 44% H 1s"], [14.4, 66.1, 2, "49% O 2p, 28% F 2p"], [14.9, 42.1, 2, "54% C 2p"], [14.9, 65.9, 4, "42% F 2p, 30% C 2p"], [15.1, 37.7, 2, "59% C 2p, 23% H 1s"], [15.4, 81.9, 2, "73% F 2p"], [15.5, 96.0, 4, "98% F 2p"], [15.7, 66.2, 2, "56% F 2p, 26% C 2p"], [15.8, 58.5, 2, "44% F 2p, 33% C 2p"], [16.1, 67.2, 2, "52% F 2p, 24% C 2p"], [16.1, 84.1, 4, "81% F 2p"], [16.6, 53.0, 2, "31% F 2p, 29% C 2p"], [16.9, 41.0, 2, "47% C 2p, 23% F 2p"], [16.9, 74.1, 4, "75% F 2p"], [17.2, 83.3, 4, "94% F 2p"], [17.7, 57.4, 2, "38% O 2p, 35% C 2p"], [18.7, 54.4, 2, "37% O 2p, 21% C 2p"], [18.7, 63.2, 2, "34% F 2p, 32% C 2p"], [19.4, 35.8, 2, "36% C 2s, 34% H 1s"], [19.8, 33.8, 2, "36% C 2s, 35% H 1s"], [20.6, 75.7, 8, "70% F 2p"], [21.2, 60.8, 2, "43% F 2p, 37% C 2p"], [22.2, 72.0, 2, "47% F 2p, 22% C 2p"], [23.9, 70.6, 2, "35% F 2p, 22% C 2s"], [24.4, 40.4, 4, "60% C 2s"], [24.8, 63.2, 2, "29% C 2p, 28% C 2s"], [25.8, 50.4, 2, "48% C 2s, 30% C 2p"], [32.9, 72.0, 4, "57% O 2s"], [38.4, 105.4, 8, "82% F 2s"], [40.0, 89.3, 4, "68% F 2s, 21% C 2s", "DFT's"], [59.4, 60.5, 6, "98% Ir 5p", "DFT's"], [102.5, 46.7, 2, "96% Ir 5s", "DFT's"], [281.0, 435.5, 14, "99% C 1s", "DFT's"], [287.1, 435.9, 4, "100% C 1s", "DFT's"], [524.5, 793.8, 4, "100% O 1s", "DFT's"], [675.2, 1012.8, 12, "100% F 1s", "DFT's"]], "BEB_cross_section_Å²": {"8 eV": 0.02, "10 eV": 0.708, "12 eV": 2.12, "15 eV": 4.94, "20 eV": 11.3, "30 eV": 22.2, "50 eV": 32.6, "70 eV": 35.9, "100 eV": 36.4, "200 eV": 30.8, "500 eV": 19.1, "1000 eV": 11.9}, "its_peak": {"eV": 88, "Å²": 36.6}, "BEB_rate_coefficient_for_Maxwellian_electrons_m³_per_s": {"kT = 2 eV": 1.1e-15, "kT = 3 eV": 7.5e-15, "kT = 5 eV": 4.5e-14, "kT = 10 eV": 2.3e-13}, "agreement": "Its first level, at 7.87 eV, is 1% below ωB97M-V's vertical ionisation energy without its spin–orbit shift. Its peak is 19% above that on Hartree–Fock's levels, and its rate at kT = 3 eV is 51% above theirs."}, "in_ωB97M-V": {"dipole_moment_D": 1.31, "mean_polarisability_Å³": 23.9}, "atoms_in_ωB97X-D3(BJ)_Å": "Ir 0.000 0.000 0.000; F -3.911 1.753 3.247; C -2.996 2.125 2.338; F -2.179 3.018 2.915; F -3.639 2.733 1.330; C -2.174 0.933 1.797; O -1.315 1.290 0.947; C -2.454 -0.351 2.280; C -1.768 -1.497 1.862; C -2.173 -2.863 2.460; F -3.152 -2.757 3.372; F -2.602 -3.679 1.485; F -1.116 -3.437 3.053; O -0.827 -1.597 1.029; H -3.243 -0.463 3.019; C 1.175 1.686 -0.407; C 0.241 1.491 -1.451; H 0.982 2.446 0.359; H 2.234 1.462 -0.566; H -0.669 2.102 -1.486; H 0.571 1.115 -2.424; C 1.676 -1.215 -0.314; C 0.744 -1.411 -1.358; H 1.741 -1.947 0.501; H 2.601 -0.658 -0.495; H 0.093 -2.293 -1.346; H 0.940 -1.007 -2.356", "run_times": ["ωB97X-D3(BJ) relaxations of a neutral species, with its vibrations, and its single points in four functionals and with spin–orbit coupling, and its ions at that structure, its Hartree–Fock orbitals and its dipole in small fields, in PySCF (27 atoms): 2,753 s on 32 vCPUs (AMD EPYC).", "ωB97X-D3(BJ) single points of a neutral and its cation, with the neutral's Hartree–Fock orbitals and G0W0 levels, in PySCF (27 atoms): 1,246 s on 32 vCPUs (AMD EPYC)."]}